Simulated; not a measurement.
{"formula": "MgF2", "space_group": "I4_1/amd", "property": "barrier to an ion's migration", "of": {"ion": "Mg", "charge": 2, "mechanism": "vacancy", "path": "the easiest"}, "method": {"name": "r²SCAN in a supercell, on paths from nudged elastic bands in the learned potential PET-MAD", "program": "The DFT code, with UPET 0.3.1 and ASE 3.30 for the paths", "known_error": "For doubly charged ions in crystals without moments we have compared only four barriers with measurements, which plain r²SCAN missed by 0.1 to 0.3 eV, three of them too low."}, "notes": ["The barrier is the least energy, above the lowest form of one isolated vacancy, at which the hops that were found join into an endless path. The energy to make the vacancy, its binding to other defects, and zero-point motion are left out.", "The supercell has 54 atoms and repeats every 9.5 Å, with the crystal's lattice held. The vacancy is made by removing Mg²⁺, against a uniform background charge, so no polaron goes with it.", "The potential's own figures and the size corrections come from structures that the learned potential PET-MAD relaxed and DFT didn't. The potential was trained on r²SCAN, and has no notion of charge.", "Each energy has its own size correction, for the strain between the defect and its periodic copies, which the potential finds in a cell of 324 atoms. By a sum over point charges, the charge's interaction with its copies makes the barrier too high by about 0.7 eV divided by the static permittivity, which wasn't calculated.", "The search follows a limited number of forms and hops, and can miss a lower path.", "Fixed settings of the search for hops, unless a run says otherwise: BFGS relaxes the defect's forms to 0.015 eV/Å or for 150 steps, whichever comes first. Each hop is first relaxed halfway along, in up to 5 of the roomiest ways past the atoms in between. Only hops that may bear on a barrier, and a few more, get a band, by one of those ways. Another way gets one only if its middle lies below that band's top, so a lower way can be missed. A band starts with 5 to 9 images between its ends, and has springs of 1 eV/Å² and the improved tangent. FIRE moves it to 0.3 eV/Å or for 25 steps, and then, with its top image climbing and looser limits for the others, to 0.04 eV/Å or for 80 steps. A band that passes a resting place is split there. A top image that hasn't settled is then moved on its own, by BFGS. A hop is given up if its ends relax to other places, if over 0.12 eV/Å is left on its top image, or if an atom jumps over 2.2 Å between images. In a larger cell BFGS relaxes each form and saddle to 0.01 eV/Å or for 110 steps, with a saddle kept from moving along its unstable mode, or along its band if none is found. It counts as lost there if its fastest atom's distance to one of its 4 nearest neighbours changes by over 0.3 Å. Any band still running 120 minutes into the search is stopped, and so is any relaxation at 180 minutes.", "Fixed settings of the denser bands in PET-MAD: up to 12 hops that still have no saddle, and may decide the easiest path or the barrier that was asked for, get such bands from two starts, and keep the lower. Those have 7 to 35 images between their ends, whatever number the run has set, and springs of 5 eV/Å². FIRE moves them whole for up to 250 steps, and only then do their top images climb, by BFGS. They are given up 220 minutes into the search, and in this potential the search's other two limits on time are 180 minutes longer than usual.", "Fixed settings of DFT's correction of a hop: it takes up to 10 quasi-Newton steps, which start from the potential's force constants and move no atom over 0.2 Å. They end once the next is predicted to change the energy by under 0.02 eV, or 0.06 after the last that is allowed, and that change is added. A saddle whose first forces reach 0.15 eV/Å (rms) is also tested by a step off it, if any step is left.", "The remaining notes are on the crystal's structure and ground state.", "The gap of a halide in r²SCAN is typically 25 to 35% too narrow, by our tests."], "caution": "Some of these results are doubtful; see the notes after them.", "structure": {"origin_choice": 2, "cell": {"a": 3.879, "c": 9.546}, "sites": [["Mg", "4a", 0, 0.75, 0.125], ["F", "8e", 0, 0.25, 0.0861]], "relaxed_in": "r²SCAN", "starting_structure": "a calculated one from the Alexandria database"}, "values": {"barrier_eV": 0.76, "path_crosses_the_crystal": "in all three directions", "hops_calculated_in_DFT": [{"between": "two Mg sites", "length_Å": 3.08, "direction": "along ⟨201⟩", "saddle_above_the_lowest_form_eV": 0.76}], "neighbours_of_the_moving_ion": {"at_the_limiting_saddle": "3 F at 1.82 to 1.94 Å", "nearest_other_atom_there": "F at 2.39 Å", "nearest_F_there_had_they_not_moved": "1.36 to 1.99 Å", "nearest_F_when_it_is_on_its_lattice_site": "6 at 1.97 to 2.02 Å"}, "size_correction_in_the_barrier_eV": -0.12, "by_the_learned_potential_alone": {"barrier_eV": 0.63, "energies_along_the_limiting_hop_without_size_correction_eV": [0.01, 0.11, 0.45, 0.73, 0.68, 0.75, 0.47, 0.1, 0.0], "limiting_hop_bows_by_Å": 0.7}}, "ground_state": {"method": "r²SCAN", "program": "dft", "energy_above_hull_meV_per_atom": 41, "magnetic_order": "none"}, "notes_on_the_results": {"notes": ["In the potential, and before any correction for the cell's size, the limiting hop has a resting place on the way, 0.07 eV below the saddle.", "On the potential's vacancy and saddle, r²SCAN found forces of 0.16 eV/Å (rms). Relaxing them in r²SCAN moved atoms by up to 0.08 Å. That took 1 step for the vacancy and 1 step for the saddle.", "Of 2 candidate hops, the potential has a finished band for 1. Those with no finished band include one of 3.88 Å along a, whose roughly relaxed middle lies at 1.51 eV.", "In the supercell the potential has 0.75 eV for the saddle that limits its own easiest path, and on the same structures, with no atom moved, a second potential, PET-OMat, has 0.91 eV.", "The remaining notes are on the crystal's structure and ground state.", "The crystal lies 41 meV per atom above another structure of this formula, one from the Materials Project in space group P4_2/mnm."]}, "run_times": {"this_property": ["The learned potential PET-MAD, relaxations and nudged elastic bands for a vacancy's hops, then single points of the smaller cell in PET-OMat (53 atoms, at least 1 path, minima and saddles relaxed again with 323 atoms): 3.0 min on 16 vCPUs (AMD EPYC).", "The learned potential PET-MAD, finite-difference Hessian to precondition DFT's steps, 2 runs (53 atoms): 55 to 61 s each on 4 vCPUs (Intel Xeon).", "r²SCAN single point, 4 runs (53 atoms, 1 k-point, charged cell): 7 to 20 s each on 4 vCPUs, summing to 56 s.", "Together these used 59 vCPU-minutes."]}}